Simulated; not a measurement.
{"formula": "CuCdAlS3", "space_group": "Cm", "property": "Seebeck coefficient against doping and temperature", "of": {"carriers": "electrons"}, "method": {"name": "Boltzmann equation at a constant relaxation time, on r²SCAN's bands with spin–orbit coupling", "program": "The DFT code and BoltzTraP2 26.3.1"}, "notes": ["BoltzTraP2 interpolated the bands from 405 k-points that symmetry leaves distinct, and misses further points near the edges by about 1 meV.", "Each mass is that of one parabolic band with as many electrons and the same conductivity or Seebeck coefficient.", "The values without an axis are for grains of all orientations side by side. In so low a symmetry the axes are the conductivity's principal ones, which are found anew at each doping and temperature.", "While one sign of carrier conducts, the coefficient depends on how the relaxation time changes with energy, and not on its length. The second set of values has scattering in proportion to the density of states, which in doped crystals missed measurements by more, nearly always falling short, and sometimes had the wrong sign.", "The highest power factor is sought among the dopings of 10¹⁷ to 10²¹ per cm³ that give the coefficient the carriers' own sign, and leave the Fermi level within 0.5 eV of the gap.", "Doping only moves the Fermi level in the static crystal's bands, which is crude at 10²¹ per cm³. Phonon drag and polarons are left out, and whether the crystal can be so doped or so heated isn't calculated.", "The remaining notes are on the crystal's structure and ground state.", "r²SCAN puts Cu's and Ag's filled d levels too high, so such a compound's gap is typically 0.6 to 1.1 eV too narrow, and can close."], "caution": "Some of these results are doubtful; see the notes after them.", "values": {"net_doping_per_cm3": [1e+18, 1e+19, 1e+20, 1e+21], "seebeck_coefficient_microvolt_per_K": {"300 K": [-296, -123, -34, null], "600 K": [-388, -200, -67, null], "900 K": [-441, -252, -98, null]}, "seebeck_coefficient_with_scattering_by_density_of_states_microvolt_per_K": {"300 K": [-244, -84, -12, null], "600 K": [-332, -148, -27, null], "900 K": [-383, -193, -45, null]}, "seebeck_coefficient_by_axis_microvolt_per_K": {"best conducting": {"300 K": [-296, -123, -34, null], "600 K": [-388, -200, -68, null], "900 K": [-439, -253, -101, null]}, "second": {"300 K": [-296, -123, -34, null], "600 K": [-388, -200, -68, null], "900 K": [-444, -252, -99, null]}, "third": {"300 K": [-296, -124, -33, null], "600 K": [-388, -200, -64, null], "900 K": [-442, -251, -93, null]}}, "conductivity_over_relaxation_time_1e18_per_ohm_m_s": {"300 K": [0.13, 1.2, 9.4, null], "600 K": [0.12, 1.1, 9.2, null], "900 K": [0.11, 1.1, 8.8, null]}, "conductivity_over_relaxation_time_by_axis_1e18_per_ohm_m_s": {"best conducting": {"300 K": [0.13, 1.3, 10, null], "600 K": [0.12, 1.2, 9.9, null], "900 K": [0.12, 1.1, 9.6, null]}, "second": {"300 K": [0.12, 1.2, 9.2, null], "600 K": [0.11, 1.1, 9.0, null], "900 K": [0.11, 1.0, 8.7, null]}, "third": {"300 K": [0.12, 1.1, 8.9, null], "600 K": [0.11, 1.1, 8.6, null], "900 K": [0.1, 1.0, 8.2, null]}}, "undoped_seebeck_coefficient_microvolt_per_K": {"600 K": -572, "900 K": -396}, "undoped_seebeck_coefficient_with_scattering_by_density_of_states_microvolt_per_K": {"600 K": -875, "900 K": -580}, "undoped_seebeck_coefficient_by_axis_microvolt_per_K": {"best conducting": {"600 K": -219, "900 K": -144}, "second": {"600 K": -795, "900 K": -564}, "third": {"600 K": -916, "900 K": -627}}, "undoped_conductivity_over_relaxation_time_1e18_per_ohm_m_s": {"600 K": 0.00022, "900 K": 0.012}, "undoped_conductivity_over_relaxation_time_by_axis_1e18_per_ohm_m_s": {"best conducting": {"600 K": 0.00029, "900 K": 0.016}, "second": {"600 K": 0.00019, "900 K": 0.01}, "third": {"600 K": 0.00018, "900 K": 0.0096}}, "undoped_carriers_of_each_sign_per_cm3": {"600 K": 1600000000000000.0, "900 K": 9.2e+16}, "fermi_level_above_the_conduction_band_bottom_eV": {"300 K": [-0.02, 0.07, 0.31, null], "600 K": [-0.1, 0.04, 0.3, null], "900 K": [-0.21, -0.01, 0.28, null]}, "conductivity_mass_in_electron_masses": {"300 K": [0.22, 0.23, 0.3, null], "600 K": [0.24, 0.25, 0.31, null], "900 K": [0.26, 0.27, 0.32, null]}, "seebeck_mass_in_electron_masses": {"300 K": [0.21, 0.22, 0.24, null], "600 K": [0.22, 0.22, 0.25, null], "900 K": [0.23, 0.23, 0.25, null]}, "highest_power_factor_over_relaxation_time_1e10_W_per_m_K2_s": {"300 K": 1.8, "600 K": 5.0, "900 K": 8.9}, "doping_at_that_power_factor_per_cm3": {"300 K": 9e+18, "600 K": 3e+19, "900 K": 5e+19}, "seebeck_coefficient_at_that_power_factor_microvolt_per_K": {"300 K": -133, "600 K": -133, "900 K": -136}, "gap_of_these_bands_eV": 1.08}, "structure": {"cell": {"a": 12.811, "b": 3.834, "c": 5.531, "beta": 115.36}, "sites": [["Cu", "2a", 0, 0, 0], ["Cd", "2a", 0.331, 0, 0.3161], ["Al", "2a", 0.6573, 0, 0.632], ["S", "2a", 0.1497, 0, 0.8632], ["S", "2a", 0.5083, 0, 0.2315], ["S", "2a", 0.8283, 0, 0.6111]], "relaxed_in": "r²SCAN", "starting_structure": "a calculated one, made by putting other elements into a structure from the Materials Project or the Crystallography Open Database and relaxing it with the learned potential PET-OMat"}, "ground_state": {"method": "r²SCAN", "program": "dft", "energy_above_hull_meV_per_atom": 28, "magnetic_order": "none"}, "notes_on_the_results": {"notes": ["The bands have a gap of 1.08 eV, against a gap of 1.08 eV without spin–orbit coupling.", "Within 0.3 eV of their bottom, the conduction bands have minima at Γ (one valley).", "The undoped values hang on the gap, and the coefficient above all on the assumption that electrons and holes have the same relaxation time. At 600 and 900 K they hold only for a perfect crystal, since a real one's defects can outnumber so few carriers. At 600 K the coefficient can be tens of μV/K off, since the sums count no state over 18 kT from the Fermi level. At 300 K the gap is too wide for the sums to give them.", "A null Seebeck coefficient at one doping is where the Fermi level would lie over 0.5 eV beyond the gap, which wasn't calculated."], "on_the_method": {"known_error": "In our only tests with gaps over 1 eV in r²SCAN, on three oxides and TiCoSb, whose gaps reach 2.2 eV, it fell short of all 14 measured coefficients, typically by a third."}}, "run_times": {"this_property": ["r²SCAN+SOC single point with band energies, 3 runs (6 atoms, 64 k-points): from 14 s (bands at 94 k-points) to 22 s (bands at 196 k-points) on 16 vCPUs (AMD EPYC), summing to 57 s.", "BoltzTraP2, band interpolation and Boltzmann transport (6 atoms, 8 bands, 405 irreducible k-points): 7 s on 4 vCPUs (Intel Xeon).", "BoltzTraP2, band interpolation and search for valleys (6 atoms, 8 bands, 405 irreducible k-points): 5 s on 4 vCPUs (Intel Xeon).", "Together these used 16 vCPU-minutes."]}}